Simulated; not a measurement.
{"formula": "Li2CO3", "space_group": "P6_3/mcm", "property": "band gap under pressure", "method": {"name": "r²SCAN, from cells of slightly less and more volume with the shape and atoms relaxed, at 0 K", "program": "dft", "known_error": "In our tests of r²SCAN on nine mostly stiff crystals without moments, the gap's dE/d ln V was on average 1.0 eV from the measured one and its dE/dP 7 meV per GPa, though a soft crystal's error per GPa can be many times that."}, "notes": ["The remaining notes are on the crystal's structure and ground state.", "A real form can lie above another if it is made at high pressure or temperature. DFT can also misrank two forms, as r²SCAN puts rutile above anatase, and hcp Co above bcc.", "The gap in r²SCAN is typically 20 to 30% too narrow, by our tests."], "caution": "The crystal's structure or ground state is in some doubt; see the notes after the results.", "structure": {"cell": {"a": 4.587, "c": 5.296}, "sites": [["Li", "4d", "1/3", "2/3", 0], ["C", "2a", 0, 0, 0.25], ["O", "6g", 0.2813, 0, 0.25]], "relaxed_in": "r²SCAN", "starting_structure": "a calculated one from the Materials Project"}, "values": {"gap_slope_with_pressure_meV_per_GPa": -19.2, "gap_slope_with_log_volume_eV": 1.55, "least_direct_gap_slope_with_log_volume_eV": 1.66, "hydrostatic_bulk_modulus_GPa": 81.2}, "measured": ["Measured on Li2CO3 (C2/c): bulk modulus 31.5 GPa (powder, high-pressure neutron diffraction)."], "ground_state": {"method": "r²SCAN", "program": "dft", "energy_above_hull_meV_per_atom": 47, "band_gap_eV": 4.46, "magnetic_order": "none"}, "notes_on_the_results": {"notes": ["With 2% less and more volume (steps of 0.02 in ln V), and the shape and atoms relaxed, the pressure changes by +1.70 and −1.55 GPa, which is a bulk modulus of 81.2 GPa. Each 1% of volume changes a by 0.29% and c by 0.43%.", "The r²SCAN gap changes by −32 meV when squeezed and by +30 meV when stretched, so dE/d ln V is 1.55 eV and dE/dP is −19.2 meV per GPa.", "The least direct gap changes by −34 meV when squeezed and by +33 meV when stretched, so its dE/d ln V is 1.66 eV and its dE/dP is −20.5 meV per GPa.", "The remaining notes are on the crystal's structure and ground state.", "The crystal lies 47 meV per atom above another structure of this formula, a measured one (COD 9009642) in space group C2/c."]}, "run_times": {"this_property": ["r²SCAN relaxation in a fixed cell, 5 runs (12 atoms, 448 k-points): from 8 s to 18 s (both of those: 3 steps) on 4 vCPUs, summing to 56 s.", "r²SCAN single point with band energies, 3 runs (12 atoms, 5×5×5 k-mesh, bands at 54 k-points): 8 to 9 s each on 4 vCPUs (Intel Xeon), summing to 25 s.", "Together these used 5.4 vCPU-minutes."]}}